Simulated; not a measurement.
{"material": "amorphous SiO₂/largely crystalline HfO₂ with an oxide layer of 75% Ba and 25% Lu", "family": "dipole layers between amorphous silica and largely crystalline hafnia", "design": {"dopant": "Ba", "codopant": "Lu", "share": 25}, "added_cations_1e14_per_cm2": {"Ba": 5.44, "Lu": 1.81}, "method": "Learned potentials made this structure. NEP89 quenched the two films, and PET-MAD relaxed them, and then, with every mass set to 25 u, melted the middle of the stack at 5000 K, held it at 3200 K for 4.5 ps, cooled it to 1400 K in 9 ps and then to 100 K, and relaxed it. r²SCAN at 500 eV (PAW, Γ point, dipole correction) then relaxed it for up to 12 steps, towards 0.12 eV/Å. Atoms tagged 0 stayed where the potentials put them, and those tagged 2 moved as one body. The undoped stacks' and crystalline oxides' values were calculated beforehand in the DFT code, with the same PAW files. A threshold shift is the vacuum step of a blank, which is the same stack with a layer of HfO₂, less this stack's.", "check_against_measurements": "This method missed its check: for six elements, differences between mean shifts were 0.32 V off, where 0.25 was allowed and predicting no change gives 0.44. That supports a large change's direction, and not its size. The other quantities are unchecked. No measured shift was compared for Ba. No measured shift was compared for Lu.", "limits": "There is no silicon channel, gate metal or fixed charge, and the layer was put at the interface by hand. The potentials have no explicit long-range electrostatics. PET-MAD's energies favour large dipoles more than r²SCAN's do, so it probably exaggerates differences between layers. The slab's free faces can set its gap. The melt's height is fixed by an assumed volume for each oxide, which the added thickness mostly repeats.", "note": "This is one small glass. Its step scatters from glass to glass by 0.6 to 1.2 V, depending on the layer, so only the mean of many is a prediction. A state's shares are as the DFT code divides it among the atoms, and another division would give other shares.", "zero_of_the_shifts": "The blank only adds HfO₂ to HfO₂, which should shift nothing, yet its vacuum step lies 0.26 ± 0.05 V from that of the stack with no layer, for an unknown cause. So the zero of these shifts is unsure by about that much, and those from the blank were mostly more negative than the measured ones.", "threshold_shift_of_all_cells_V": {"mean": -1.091, "standard_error": 0.083, "cells": 128, "mean_from_the_stack_with_no_layer": -0.827}, "r2SCAN": {"vacuum_step_hafnia_less_silica_eV": -1.641, "slab_gap_eV": 3.188, "highest_filled_state_shares": {"O": 0.87, "Si": 0.02, "Hf": 0.0, "Lu": 0.09, "Ba": 0.01}, "lowest_empty_state_shares": {"O": 0.39, "Si": 0.0, "Hf": 0.61, "Lu": 0.0, "Ba": 0.0}, "threshold_shift_V": 0.052, "largest_force_left_eV_per_angstrom": 0.085, "dopants": {"Ba": {"effective_coordination_number": 6.22, "oxygen_bond_angstrom": 2.768, "share_of_its_oxygens_on_Si": 0.59, "share_of_its_oxygens_on_Hf": 0.53}, "Lu": {"effective_coordination_number": 5.47, "oxygen_bond_angstrom": 2.22, "share_of_its_oxygens_on_Si": 1.0, "share_of_its_oxygens_on_Hf": 0.0}}, "Si_O_Si_bridges": 40, "oxygens_on_one_Si": 16, "O_O_bonds": 0}, "structure_from_the_learned_potentials": {"cell_angstrom": [10.5, 10.5, 30.0], "elements": "O Si O O Si O O O O O O O Si Si O O Si Si O O Si O O O O O O Si Si O Si Si O Si Si Si O Si O O O Si Si O O O O O Si Si O O Si Si O O O O O O Si O O O O Si O O O O Si O O O O Hf O O Hf O O O O O O O Hf O O O O O O Hf O O O O Hf O O O Hf Hf O O Hf Hf O O O O O O O O Hf O Hf O Hf Hf O Hf O Hf O Hf O Hf Hf O Hf O O Hf O Hf Hf O O Hf O Hf Lu O Ba O O Ba O O O Ba O Ba O Ba O Ba Lu", "tags": "11101010001001110000010010011111101100010101111100010010000101001011001012222211221111222121212211221211112221111112122212222121211121212221121111111111111111111", "positions_angstrom": [[4.066, 4.419, 10.75], [0.817, 5.206, 14.35], [0.225, 1.054, 10.104], [10.174, 3.996, 5.479], [7.904, 1.113, 11.912], [6.128, 1.006, 5.957], [2.339, 2.616, 9.834], [4.032, 7.667, 8.58], [0.287, 7.834, 7.795], [8.171, 8.088, 8.145], [4.922, 2.072, 9.83], [9.475, 1.37, 5.87], [5.433, 10.312, 6.852], [3.809, 3.326, 9.571], [9.834, 8.945, 10.134], [1.094, 9.81, 12.006], [9.619, 8.668, 8.545], [2.504, 10.096, 7.113], [2.319, 4.42, 5.858], [2.261, 8.677, 6.311], [0.765, 8.012, 6.251], [7.016, 6.998, 10.238], [1.303, 0.606, 6.74], [10.314, 9.224, 5.64], [8.382, 5.881, 12.357], [5.412, 8.695, 6.534], [7.575, 3.194, 5.781], [4.322, 5.188, 12.162], [6.332, 9.416, 13.392], [8.237, 2.537, 12.522], [7.082, 6.649, 11.806], [0.265, 7.681, 15.734], [10.32, 3.848, 10.009], [4.936, 7.294, 7.276], [3.84, 4.61, 14.892], [0.849, 2.517, 10.463], [6.409, 2.52, 8.084], [6.594, 1.3, 9.145], [6.242, 6.45, 7.724], [6.617, 0.281, 12.486], [8.523, 5.543, 8.703], [10.408, 10.214, 11.02], [10.264, 0.127, 6.524], [7.666, 1.213, 10.268], [0.824, 2.682, 12.046], [7.163, 9.544, 14.788], [4.957, 5.613, 15.473], [6.941, 8.037, 12.689], [9.132, 2.937, 6.188], [0.816, 5.0, 6.112], [6.099, 10.469, 8.334], [1.8, 7.49, 10.048], [6.217, 2.586, 6.458], [9.75, 4.507, 8.577], [2.309, 5.217, 15.009], [9.269, 3.171, 7.792], [0.504, 5.069, 7.71], [4.152, 6.164, 6.4], [0.719, 6.55, 5.547], [4.784, 9.328, 13.67], [3.755, 4.588, 6.63], [5.89, 5.64, 12.228], [2.544, 9.824, 8.705], [3.454, 4.271, 8.194], [3.618, 8.985, 10.981], [7.463, 6.754, 8.716], [3.766, 3.322, 15.891], [1.16, 8.304, 14.577], [3.888, 0.28, 6.71], [4.923, 3.544, 6.132], [2.999, 8.467, 9.593], [9.679, 10.195, 7.987], [9.106, 0.521, 16.669], [2.814, 2.51, 22.501], [0.089, 2.502, 22.695], [4.218, 7.752, 22.991], [2.847, 0.754, 24.452], [8.098, 0.754, 24.452], [2.54, 2.734, 20.323], [1.646, 7.463, 20.151], [0.082, 5.999, 22.7], [8.092, 4.253, 24.466], [3.514, 2.3, 18.613], [7.14, 4.532, 19.671], [4.752, 0.611, 17.022], [0.689, 5.809, 12.866], [9.465, 4.249, 22.991], [2.842, 4.251, 24.461], [0.408, 0.747, 24.51], [1.862, 4.556, 19.591], [2.806, 5.996, 22.504], [4.046, 4.238, 20.901], [8.056, 5.997, 22.505], [8.325, 5.922, 20.336], [8.065, 2.513, 22.505], [0.089, 9.497, 22.692], [9.076, 2.499, 18.576], [4.262, 6.316, 18.74], [1.556, 2.502, 24.083], [8.095, 7.75, 24.456], [8.886, 0.72, 20.69], [5.654, 7.757, 24.521], [5.388, 7.967, 19.026], [10.281, 0.863, 18.466], [2.662, 0.634, 14.857], [9.484, 6.247, 18.725], [4.218, 4.253, 22.99], [6.807, 2.505, 24.088], [5.335, 9.501, 22.699], [6.305, 2.043, 19.474], [6.255, 9.847, 19.617], [0.98, 7.81, 17.193], [9.399, 7.856, 20.855], [6.368, 8.198, 17.278], [0.95, 9.819, 19.374], [0.404, 7.75, 24.516], [4.898, 0.758, 19.018], [5.658, 0.753, 24.513], [9.47, 7.748, 22.988], [5.651, 4.253, 24.52], [8.005, 9.387, 20.422], [4.224, 0.755, 22.987], [2.843, 7.75, 24.458], [6.802, 6.002, 24.091], [5.34, 2.506, 22.698], [8.05, 2.709, 20.233], [5.332, 6.005, 22.704], [2.631, 9.329, 20.386], [2.813, 9.5, 22.502], [3.076, 5.941, 20.334], [0.069, 7.928, 18.999], [0.887, 1.929, 19.827], [1.555, 9.497, 24.083], [10.448, 6.078, 15.472], [8.065, 9.5, 22.504], [3.079, 1.573, 16.476], [0.401, 4.249, 24.517], [9.475, 0.749, 22.986], [6.805, 9.502, 24.085], [3.668, 0.71, 20.748], [6.943, 7.46, 20.176], [1.551, 5.997, 24.087], [4.091, 7.831, 20.888], [7.929, 9.464, 16.623], [9.688, 4.133, 12.336], [9.207, 8.174, 15.901], [3.631, 8.539, 15.716], [3.804, 9.333, 18.764], [3.447, 6.438, 12.55], [0.138, 0.917, 14.398], [9.181, 0.119, 12.06], [10.478, 3.814, 14.392], [8.981, 9.318, 18.608], [0.262, 4.236, 17.643], [1.129, 1.533, 17.104], [3.565, 0.66, 12.174], [9.34, 4.236, 20.929], [5.342, 4.136, 17.992], [4.138, 4.065, 13.374], [7.378, 6.368, 14.912], [1.851, 7.673, 12.102]]}, "structure_after_r2SCAN": {"cell_angstrom": [10.5, 10.5, 30.0], "elements": "O Si O O Si O O O O O O O Si Si O O Si Si O O Si O O O O O O Si Si O Si Si O Si Si Si O Si O O O Si Si O O O O O Si Si O O Si Si O O O O O O Si O O O O Si O O O O Si O O O O Hf O O Hf O O O O O O O Hf O O O O O O Hf O O O O Hf O O O Hf Hf O O Hf Hf O O O O O O O O Hf O Hf O Hf Hf O Hf O Hf O Hf O Hf Hf O Hf O O Hf O Hf Hf O O Hf O Hf Lu O Ba O O Ba O O O Ba O Ba O Ba O Ba Lu", "tags": "11101010001001110000010010011111101100010101111100010010000101001011001012222211221111222121212211221211112221111112122212222121211121212221121111111111111111111", "positions_angstrom": [[4.161, 4.436, 10.705], [0.876, 5.249, 14.273], [0.25, 1.07, 10.049], [10.174, 3.996, 5.479], [7.958, 1.143, 11.868], [6.128, 1.006, 5.957], [2.384, 2.625, 9.848], [4.032, 7.667, 8.58], [0.287, 7.834, 7.795], [8.171, 8.088, 8.145], [4.952, 2.053, 9.833], [9.475, 1.37, 5.87], [5.433, 10.312, 6.852], [3.849, 3.33, 9.56], [9.844, 8.958, 10.132], [1.151, 9.86, 11.947], [9.619, 8.668, 8.545], [2.504, 10.096, 7.113], [2.319, 4.42, 5.858], [2.261, 8.677, 6.311], [0.765, 8.012, 6.251], [7.015, 7.018, 10.229], [1.303, 0.606, 6.74], [10.314, 9.224, 5.64], [8.457, 5.911, 12.308], [5.412, 8.695, 6.534], [7.575, 3.194, 5.781], [4.399, 5.213, 12.113], [6.435, 9.45, 13.348], [8.277, 2.564, 12.489], [7.142, 6.668, 11.789], [0.452, 7.764, 15.56], [10.341, 3.845, 9.999], [4.936, 7.294, 7.276], [3.905, 4.681, 14.811], [0.883, 2.515, 10.442], [6.409, 2.52, 8.084], [6.594, 1.3, 9.145], [6.242, 6.45, 7.724], [6.672, 0.306, 12.426], [8.523, 5.543, 8.703], [10.445, 10.237, 10.98], [10.264, 0.127, 6.524], [7.706, 1.244, 10.232], [0.848, 2.666, 12.026], [7.287, 9.618, 14.725], [5.01, 5.71, 15.368], [7.048, 8.063, 12.669], [9.132, 2.937, 6.188], [0.816, 5.0, 6.112], [6.099, 10.469, 8.334], [1.794, 7.497, 10.023], [6.217, 2.586, 6.458], [9.75, 4.507, 8.577], [2.359, 5.256, 14.963], [9.269, 3.171, 7.792], [0.504, 5.069, 7.71], [4.152, 6.164, 6.4], [0.719, 6.55, 5.547], [4.891, 9.32, 13.621], [3.755, 4.588, 6.63], [5.964, 5.652, 12.22], [2.544, 9.824, 8.705], [3.454, 4.271, 8.194], [3.642, 8.953, 10.962], [7.463, 6.754, 8.716], [3.857, 3.4, 15.817], [1.388, 8.269, 14.379], [3.888, 0.28, 6.71], [4.923, 3.544, 6.132], [2.997, 8.461, 9.576], [9.679, 10.195, 7.987], [9.233, 0.677, 16.598], [3.118, 2.615, 22.303], [0.392, 2.607, 22.498], [4.522, 7.856, 22.794], [3.15, 0.858, 24.254], [8.402, 0.859, 24.255], [2.836, 2.819, 20.139], [1.962, 7.549, 19.958], [0.386, 6.103, 22.502], [8.396, 4.358, 24.269], [3.782, 2.352, 18.435], [7.439, 4.656, 19.419], [5.027, 0.696, 16.823], [0.763, 5.795, 12.776], [9.769, 4.354, 22.794], [3.146, 4.355, 24.264], [0.711, 0.852, 24.313], [2.171, 4.638, 19.41], [3.109, 6.101, 22.306], [4.36, 4.337, 20.707], [8.359, 6.101, 22.308], [8.612, 6.025, 20.132], [8.369, 2.617, 22.308], [0.393, 9.602, 22.495], [9.386, 2.636, 18.429], [4.551, 6.404, 18.548], [1.86, 2.606, 23.886], [8.399, 7.854, 24.259], [9.184, 0.818, 20.47], [5.957, 7.861, 24.323], [5.697, 8.035, 18.848], [10.517, 0.94, 18.356], [2.829, 0.693, 14.698], [9.784, 6.339, 18.535], [4.522, 4.358, 22.793], [7.111, 2.609, 23.89], [5.638, 9.606, 22.502], [6.58, 2.151, 19.288], [6.653, 9.945, 19.212], [1.235, 7.886, 16.986], [9.71, 7.953, 20.662], [6.687, 8.098, 17.103], [1.264, 9.896, 19.193], [0.707, 7.855, 24.318], [5.201, 0.846, 18.806], [5.962, 0.858, 24.316], [9.774, 7.852, 22.791], [5.955, 4.358, 24.322], [8.306, 9.472, 20.22], [4.528, 0.86, 22.79], [3.147, 7.854, 24.261], [7.106, 6.107, 23.894], [5.643, 2.61, 22.501], [8.321, 2.835, 20.038], [5.635, 6.109, 22.507], [2.942, 9.422, 20.193], [3.116, 9.605, 22.305], [3.378, 6.027, 20.144], [0.38, 8.008, 18.821], [1.184, 1.999, 19.689], [1.859, 9.602, 23.886], [10.514, 6.184, 15.354], [8.368, 9.605, 22.306], [3.29, 1.589, 16.313], [0.705, 4.353, 24.32], [9.779, 0.854, 22.788], [7.109, 9.606, 23.888], [4.009, 0.786, 20.568], [7.225, 7.587, 20.061], [1.855, 6.102, 23.89], [4.406, 7.926, 20.7], [8.128, 9.594, 16.526], [9.732, 4.159, 12.289], [9.468, 8.42, 15.701], [3.79, 8.427, 15.624], [4.122, 9.407, 18.581], [3.523, 6.456, 12.517], [0.278, 0.995, 14.291], [9.236, 0.158, 12.03], [10.529, 3.869, 14.367], [9.31, 9.381, 18.434], [0.577, 4.298, 17.461], [1.356, 1.55, 16.972], [3.668, 0.658, 12.095], [9.614, 4.355, 20.741], [5.577, 4.202, 17.784], [4.187, 4.09, 13.315], [7.52, 6.516, 14.916], [1.919, 7.706, 12.09]]}, "run_times": ["melt and quench of 2 cells with the learned potential PET-MAD, 64 runs (161 atoms): 1,954 to 5,116 s each on 4 vCPUs (AMD EPYC, Intel Xeon).", "r²SCAN relaxation, 128 runs (161 atoms): 110 to 1,022 s each on 16 vCPUs (AMD EPYC, Intel Xeon).", "HSE06 single point, 4 runs (161 atoms): 421 to 685 s each on 16 vCPUs (AMD EPYC, Intel Xeon)."]}